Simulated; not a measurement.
{"formula": "Sr2PdSnO6", "space_group": "P2_1/c", "property": "Mössbauer parameters", "of": {"nucleus": "119Sn"}, "method": {"name": "r²SCAN", "program": "dft", "known_error": "In our tests its isomer shifts missed 27 measured ones by 0.12 mm/s on average, and its splittings were typically a quarter off, and too large for tin(II)."}, "notes": ["The parameters are for atoms at rest. Velocities are for the γ ray of 23.87 keV. The splitting has the sign of eQVzz, for the excited level's tabulated quadrupole moment Q of −132 mb (Stone, IAEA, INDC(NDS)-0833, 2021).", "The isomer shift is against CaSnO₃ or SnO₂, from the density at the nucleus by a straight line that is fitted to the measured shifts of 27 sites. How well it ranks similar crystals hasn't been tested.", "Spin–orbit coupling is left out, which can move the gradients at and beside Sn. In our tests it moved some heavy elements' by next to nothing, and Bi's in Bi₂Se₃ by over half.", "The remaining notes are on the crystal's structure and ground state.", "The gap of an oxide of Zn, Cd, In or tetravalent Sn in r²SCAN is often half the real one."], "structure": {"cell": {"a": 5.669, "b": 5.641, "c": 9.771, "beta": 125.28}, "sites": [["Sr", "4e", 0.2433, 0.0301, 0.7491], ["Pd", "2a", 0, 0, 0], ["Sn", "2d", 0.5, 0, 0.5], ["O", "4e", 0.1774, 0.2188, 0.4631], ["O", "4e", 0.2432, 0.715, 0.4626], ["O", "4e", 0.318, 0.0104, 0.2476]], "relaxed_in": "r²SCAN", "starting_structure": "a calculated one from the Alexandria database"}, "values": {"sites": {"Sn": {"isomer_shift_mm_per_s": 0.17, "quadrupole_splitting_mm_per_s": -0.06, "Vzz_1e21_V_per_m2": 0.61, "asymmetry": 0.8, "Vzz_axis": "at 61° to its shortest bond (to O)"}}}, "ground_state": {"method": "r²SCAN", "program": "dft", "energy_above_hull_meV_per_atom": 31, "magnetic_order": "none"}, "notes_on_the_results": {"notes": ["By Löwdin's projections, Sn's valence shell holds 0.75 s and 1.50 p electrons, of which the p orbital along the axis of Vzz holds 0.50 electrons, and the two across it 0.50 each on average. These counts move charge from anions to cations, so they compare only between sites with like neighbours, and to about 0.03 electron. In our tests an imbalance of under 0.2 electron followed the gradient poorly. In a few test crystals an s electron was worth about +3.6 mm/s of shift, and a p electron −0.4."]}, "run_times": {"this_property": ["r²SCAN single point with electric field gradients (20 atoms, 150 k-points): 11 s on 16 vCPUs (AMD EPYC).", "r²SCAN single point (20 atoms, 150 k-points): 30 s on 16 vCPUs (AMD EPYC).", "Together these used 11 vCPU-minutes."]}}